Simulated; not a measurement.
{"material": "amorphous SiO₂/largely crystalline HfO₂ with an oxide layer of 50% Pr and 50% W", "family": "dipole layers between amorphous silica and largely crystalline hafnia", "design": {"dopant": "Pr", "codopant": "W", "share": 50}, "added_cations_1e14_per_cm2": {"Pr": 3.63, "W": 3.63}, "method": "Learned potentials made this structure. NEP89 quenched the two films, and PET-MAD relaxed them, and then, with every mass set to 25 u, melted the middle of the stack at 5000 K, held it at 3200 K for 4.5 ps, cooled it to 1400 K in 9 ps and then to 100 K, and relaxed it. r²SCAN in our DFT code at 500 eV (PAW, Γ point, dipole correction) then relaxed it for up to 12 steps, towards 0.12 eV/Å. Atoms tagged 0 stayed where the potentials put them, and those tagged 2 moved as one body. The undoped stacks' and crystalline oxides' values were calculated beforehand in our DFT code, with the same PAW files. A threshold shift is the vacuum step of a blank, which is the same stack with a layer of HfO₂, less this stack's. The learned potential is poor for open 4f shells, so it melted La in place of Pr, and only the DFT relaxation tells the two apart. There Pr is trivalent, with its 4f electrons held in the core, so their levels are left out of the gap.", "check_against_measurements": "This method missed its check: for six elements, differences between mean shifts were 0.32 V off, where 0.25 was allowed and predicting no change gives 0.44. That supports a large change's direction, and not its size. The other quantities are unchecked. No measured shift was compared for Pr. No measured shift was compared for W.", "limits": "There is no silicon channel, gate metal or fixed charge, and the layer was put at the interface by hand. The potentials have no explicit long-range electrostatics. PET-MAD's energies favour large dipoles more than r²SCAN's do, so it probably exaggerates differences between layers. The slab's free faces can set its gap. The melt's height is fixed by an assumed volume for each oxide, which the added thickness mostly repeats.", "note": "This is one small glass. Its step scatters from glass to glass by 0.6 to 1.2 V, depending on the layer, so only the mean of many is a prediction. A state's shares are as our DFT code divides it among the atoms, and another division would give other shares.", "caution": "Some of these results are doubtful; see the notes after them.", "zero_of_the_shifts": "The blank only adds HfO₂ to HfO₂, which should shift nothing, yet its vacuum step lies 0.26 ± 0.05 V from that of the stack with no layer, for an unknown cause. So the zero of these shifts is unsure by about that much, and those from the blank were mostly more negative than the measured ones.", "threshold_shift_of_all_cells_V": {"mean": -0.408, "standard_error": 0.081, "cells": 127, "mean_from_the_stack_with_no_layer": -0.145}, "r2SCAN": {"vacuum_step_hafnia_less_silica_eV": -1.056, "slab_gap_eV": 3.33, "highest_filled_state_shares": {"O": 0.96, "Si": 0.01, "Hf": 0.02, "Pr": 0.01, "W": 0.0}, "lowest_empty_state_shares": {"O": 0.36, "Si": 0.0, "Hf": 0.08, "Pr": 0.02, "W": 0.53}, "threshold_shift_V": -0.332, "largest_force_left_eV_per_angstrom": 0.052, "dopants": {"Pr": {"effective_coordination_number": 5.42, "oxygen_bond_angstrom": 2.432, "share_of_its_oxygens_on_Si": 0.09, "share_of_its_oxygens_on_Hf": 0.73}, "W": {"effective_coordination_number": 4.35, "oxygen_bond_angstrom": 1.834, "share_of_its_oxygens_on_Si": 0.16, "share_of_its_oxygens_on_Hf": 0.58}}, "Si_O_Si_bridges": 43, "oxygens_on_one_Si": 10, "O_O_bonds": 0}, "structure_from_the_learned_potentials": {"cell_angstrom": [10.5, 10.5, 30.0], "elements": "O O O Si O O Si Si O O O O O O Si O O Si Si O O O Si O O Si Si Si Si O O O Si Si O O O O O O O O O Si O Si O O O O O O Si Si Si O Si O Si O Si O O Si O Si Si O O O O O O O Hf O O O Hf O O O Hf O O O O Hf Hf Hf O Hf Hf Hf O Hf Hf O Hf O Hf Hf O O O Hf Hf O O O O O Hf O O O Hf O O O Hf Hf O Hf O Hf Hf O O O O O O O O O Hf O O O O O O O Pr W W O O W Pr Pr O O O Pr O O O O O O O W O O O O O O", "tags": "00101011101100111000011000001111010101111000110011001100011111110000110021212221121112122211212111211121221221111212221222212111111222112222121211111111111111111111111111", "positions_angstrom": [[1.993, 1.491, 8.9], [4.124, 2.274, 7.503], [2.256, 8.536, 12.347], [9.264, 4.665, 5.979], [8.951, 8.994, 10.156], [5.684, 2.677, 5.472], [4.4, 10.027, 9.581], [2.868, 5.288, 9.96], [8.333, 0.957, 10.226], [8.797, 4.752, 7.533], [5.152, 7.623, 12.874], [1.381, 5.648, 9.375], [2.145, 7.383, 7.963], [10.11, 0.345, 8.655], [5.768, 5.593, 10.024], [5.249, 5.087, 18.462], [3.178, 3.687, 9.781], [0.971, 0.713, 7.893], [4.201, 2.12, 5.897], [4.209, 0.537, 5.535], [8.827, 8.846, 5.988], [1.339, 3.394, 13.594], [8.722, 10.31, 9.224], [0.707, 1.694, 6.61], [6.186, 9.282, 5.968], [2.077, 8.446, 6.73], [9.853, 7.606, 6.298], [4.667, 9.713, 6.356], [4.404, 1.157, 12.021], [4.293, 4.956, 13.598], [5.459, 4.494, 11.144], [6.65, 4.92, 8.845], [0.854, 7.152, 8.928], [8.421, 2.224, 11.214], [7.365, 2.613, 7.602], [4.265, 6.021, 9.477], [4.688, 10.034, 7.944], [2.853, 9.674, 10.004], [2.66, 5.866, 11.505], [0.685, 7.823, 10.36], [2.87, 0.651, 12.202], [10.065, 7.369, 7.925], [2.804, 2.816, 5.324], [7.881, 3.848, 8.52], [4.741, 0.933, 10.395], [6.952, 0.131, 12.934], [1.689, 9.894, 7.335], [1.978, 3.761, 7.601], [9.627, 2.753, 12.164], [6.579, 6.807, 10.806], [3.549, 8.567, 6.055], [7.71, 10.076, 7.992], [2.154, 9.912, 11.469], [10.319, 2.85, 13.69], [2.926, 2.761, 8.47], [8.186, 3.61, 5.306], [1.425, 3.113, 6.216], [5.253, 8.886, 10.334], [5.348, 4.066, 12.69], [6.781, 4.276, 13.355], [5.993, 8.155, 11.58], [7.155, 9.191, 12.116], [5.319, 0.205, 12.969], [10.165, 8.824, 11.208], [9.304, 6.249, 5.562], [7.235, 2.443, 5.98], [7.643, 9.903, 6.381], [7.726, 0.898, 5.69], [8.318, 3.411, 10.042], [10.25, 1.4, 14.394], [0.268, 4.088, 5.645], [0.856, 7.983, 5.747], [8.198, 4.829, 24.642], [10.189, 6.363, 19.103], [1.654, 3.076, 24.266], [7.894, 6.745, 18.084], [8.196, 1.33, 24.638], [0.182, 10.077, 22.88], [9.569, 8.326, 23.167], [3.935, 1.38, 20.965], [6.932, 7.809, 20.356], [0.18, 3.078, 22.879], [6.483, 0.162, 17.936], [3.733, 3.202, 18.584], [9.485, 4.82, 21.117], [2.905, 10.084, 22.683], [1.894, 6.986, 17.533], [1.654, 10.077, 24.268], [1.655, 6.576, 24.262], [6.905, 6.576, 24.27], [4.271, 4.832, 21.062], [2.847, 3.134, 20.442], [4.32, 8.329, 23.164], [3.982, 9.989, 20.236], [2.949, 8.329, 24.634], [10.063, 1.327, 19.072], [8.6, 6.531, 20.28], [9.439, 8.31, 21.03], [6.901, 3.076, 24.266], [7.764, 10.482, 14.294], [8.193, 3.35, 20.626], [9.172, 0.384, 15.707], [0.506, 1.328, 24.694], [0.128, 5.603, 12.392], [2.949, 4.826, 24.632], [9.568, 1.327, 23.167], [4.683, 6.777, 14.664], [5.757, 8.331, 24.694], [5.43, 3.076, 22.876], [1.711, 4.197, 16.674], [9.092, 1.402, 21.003], [1.426, 1.891, 19.652], [7.798, 9.63, 20.673], [2.907, 6.578, 22.678], [4.361, 8.213, 21.082], [5.433, 6.579, 22.88], [4.316, 1.326, 23.166], [0.507, 4.83, 24.692], [7.069, 5.119, 20.348], [8.156, 10.077, 22.683], [6.904, 10.077, 24.266], [9.566, 4.827, 23.167], [8.199, 8.327, 24.64], [3.174, 5.225, 17.906], [0.508, 8.324, 24.693], [5.322, 6.37, 20.252], [2.734, 4.064, 14.811], [4.237, 9.996, 18.157], [3.871, 6.969, 18.921], [8.49, 10.309, 18.974], [6.596, 2.554, 19.526], [8.155, 6.577, 22.684], [0.183, 6.576, 22.872], [5.756, 4.827, 24.691], [6.035, 10.348, 19.954], [0.098, 1.084, 17.192], [4.32, 4.827, 23.162], [5.754, 1.326, 24.693], [2.902, 3.073, 22.679], [2.947, 1.329, 24.642], [2.001, 4.834, 19.636], [8.152, 3.081, 22.682], [1.916, 9.637, 16.649], [5.435, 10.078, 22.874], [9.938, 4.78, 17.164], [2.913, 8.512, 17.514], [5.883, 3.351, 18.088], [9.073, 6.405, 15.719], [10.128, 7.998, 12.592], [7.846, 7.606, 16.536], [2.571, 1.483, 17.138], [8.495, 5.684, 13.538], [9.533, 3.947, 14.632], [6.611, 6.932, 15.245], [2.278, 9.104, 19.377], [1.536, 7.001, 20.348], [3.375, 2.374, 15.363], [4.566, 2.648, 12.574], [2.125, 6.443, 14.122], [3.976, 5.386, 16.038], [7.313, 1.611, 12.262], [5.34, 1.805, 17.257], [4.024, 8.077, 16.11], [1.427, 6.794, 12.534], [9.102, 8.906, 16.312], [0.544, 10.192, 11.331], [9.313, 3.132, 18.933], [7.235, 3.916, 17.16], [7.829, 1.132, 16.865], [6.593, 8.913, 17.052]]}, "structure_after_r2SCAN": {"cell_angstrom": [10.5, 10.5, 30.0], "elements": "O O O Si O O Si Si O O O O O O Si O O Si Si O O O Si O O Si Si Si Si O O O Si Si O O O O O O O O O Si O Si O O O O O O Si Si Si O Si O Si O Si O O Si O Si Si O O O O O O O Hf O O O Hf O O O Hf O O O O Hf Hf Hf O Hf Hf Hf O Hf Hf O Hf O Hf Hf O O O Hf Hf O O O O O Hf O O O Hf O O O Hf Hf O Hf O Hf Hf O O O O O O O O O Hf O O O O O O O Pr W W O O W Pr Pr O O O Pr O O O O O O O W O O O O O O", "tags": "00101011101100111000011000001111010101111000110011001100011111110000110021212221121112122211212111211121221221111212221222212111111222112222121211111111111111111111111111", "positions_angstrom": [[1.993, 1.491, 8.9], [4.124, 2.274, 7.503], [2.221, 8.529, 12.337], [9.264, 4.665, 5.979], [8.938, 9.0, 10.142], [5.684, 2.677, 5.472], [4.362, 9.988, 9.554], [2.853, 5.287, 9.911], [8.284, 0.987, 10.152], [8.797, 4.752, 7.533], [5.074, 7.607, 12.71], [1.357, 5.636, 9.338], [2.145, 7.383, 7.963], [10.11, 0.345, 8.655], [5.754, 5.562, 9.91], [5.238, 5.025, 18.141], [3.155, 3.681, 9.785], [0.971, 0.713, 7.893], [4.201, 2.12, 5.897], [4.209, 0.537, 5.535], [8.827, 8.846, 5.988], [1.352, 3.353, 13.321], [8.719, 10.312, 9.212], [0.707, 1.694, 6.61], [6.186, 9.282, 5.968], [2.077, 8.446, 6.73], [9.853, 7.606, 6.298], [4.667, 9.713, 6.356], [4.381, 1.106, 11.999], [4.322, 4.938, 13.366], [5.492, 4.397, 10.968], [6.642, 4.932, 8.726], [0.854, 7.152, 8.928], [8.352, 2.221, 11.168], [7.365, 2.613, 7.602], [4.248, 5.992, 9.388], [4.688, 10.034, 7.944], [2.815, 9.656, 9.994], [2.666, 5.907, 11.432], [0.663, 7.813, 10.357], [2.841, 0.634, 12.189], [10.065, 7.369, 7.925], [2.804, 2.816, 5.324], [7.881, 3.848, 8.52], [4.739, 0.859, 10.388], [6.914, 0.072, 12.837], [1.689, 9.894, 7.335], [1.978, 3.761, 7.601], [9.58, 2.755, 12.06], [6.572, 6.75, 10.724], [3.549, 8.567, 6.055], [7.71, 10.076, 7.992], [2.118, 9.903, 11.46], [10.359, 2.792, 13.523], [2.926, 2.761, 8.47], [8.186, 3.61, 5.306], [1.425, 3.113, 6.216], [5.206, 8.786, 10.194], [5.379, 4.009, 12.52], [6.81, 4.176, 13.179], [5.954, 8.104, 11.448], [7.082, 9.171, 11.964], [5.288, 0.17, 12.966], [10.138, 8.817, 11.201], [9.304, 6.249, 5.562], [7.235, 2.443, 5.98], [7.643, 9.903, 6.381], [7.726, 0.898, 5.69], [8.258, 3.444, 10.043], [10.311, 1.311, 14.151], [0.268, 4.088, 5.645], [0.856, 7.983, 5.747], [8.118, 4.764, 24.263], [10.118, 6.276, 18.747], [1.574, 3.012, 23.887], [7.794, 6.774, 17.82], [8.115, 1.265, 24.259], [0.102, 10.013, 22.502], [9.488, 8.262, 22.789], [3.919, 1.31, 20.612], [6.859, 7.754, 20.035], [0.1, 3.014, 22.5], [6.479, 0.162, 17.548], [3.736, 3.113, 18.246], [9.433, 4.758, 20.748], [2.825, 10.02, 22.304], [1.833, 6.884, 17.19], [1.574, 10.013, 23.89], [1.574, 6.511, 23.883], [6.825, 6.512, 23.891], [4.203, 4.76, 20.694], [2.827, 3.054, 20.087], [4.24, 8.264, 22.786], [3.942, 9.934, 19.862], [2.868, 8.264, 24.256], [10.048, 1.254, 18.759], [8.538, 6.477, 19.917], [9.386, 8.246, 20.658], [6.821, 3.012, 23.888], [7.8, 10.347, 14.131], [8.15, 3.298, 20.251], [9.243, 0.304, 15.478], [0.425, 1.263, 24.316], [0.108, 5.6, 12.237], [2.868, 4.762, 24.254], [9.488, 1.263, 22.788], [4.727, 6.708, 14.473], [5.677, 8.266, 24.316], [5.35, 3.011, 22.498], [1.731, 4.068, 16.365], [9.038, 1.336, 20.644], [1.426, 1.776, 19.313], [7.742, 9.573, 20.296], [2.827, 6.514, 22.3], [4.309, 8.168, 20.712], [5.353, 6.514, 22.501], [4.236, 1.262, 22.788], [0.427, 4.765, 24.313], [7.017, 5.05, 20.01], [8.076, 10.013, 22.305], [6.823, 10.013, 23.888], [9.486, 4.763, 22.788], [8.118, 8.263, 24.261], [3.145, 5.127, 17.604], [0.427, 8.26, 24.314], [5.27, 6.313, 19.92], [2.778, 3.967, 14.527], [4.122, 9.98, 17.793], [3.773, 6.864, 18.63], [8.477, 10.236, 18.624], [6.598, 2.498, 19.101], [8.075, 6.513, 22.305], [0.103, 6.512, 22.494], [5.676, 4.762, 24.313], [5.987, 10.271, 19.548], [0.155, 1.028, 16.905], [4.239, 4.762, 22.784], [5.674, 1.262, 24.314], [2.821, 3.008, 22.301], [2.867, 1.264, 24.264], [1.922, 4.713, 19.28], [8.072, 3.016, 22.304], [1.858, 9.546, 16.259], [5.354, 10.014, 22.495], [9.994, 4.658, 16.878], [2.812, 8.434, 17.191], [5.889, 3.328, 17.677], [9.092, 6.348, 15.511], [10.088, 7.986, 12.576], [7.877, 7.593, 16.259], [2.564, 1.39, 16.832], [8.522, 5.586, 13.394], [9.599, 3.86, 14.513], [6.674, 6.877, 14.933], [2.209, 9.0, 19.023], [1.486, 6.897, 19.986], [3.387, 2.267, 15.02], [4.558, 2.617, 12.46], [2.084, 6.353, 14.034], [4.027, 5.253, 15.792], [7.267, 1.564, 12.205], [5.347, 1.778, 16.847], [4.028, 7.978, 15.885], [1.401, 6.783, 12.467], [9.193, 8.834, 16.113], [0.512, 10.185, 11.315], [9.316, 3.064, 18.596], [7.261, 3.908, 16.792], [7.902, 1.132, 16.583], [6.599, 8.935, 16.632]]}, "notes_on_the_results": {"known_limit": "Where our DFT code holds a lanthanide's 4f shell in the core, it uses pslibrary's PAW files with an added f projector. That projector was set by agreement with VASP, so a repeat in VASP isn't wholly independent. "}, "run_times": ["melt and quench of 2 cells with the learned potential PET-MAD, 64 runs (170 atoms): 2,576 to 5,684 s each on 4 vCPUs (AMD EPYC, Intel Xeon).", "r²SCAN relaxation in our DFT code, 128 runs (170 atoms): 158 to 1,750 s each on 16 vCPUs (AMD EPYC, Intel Xeon).", "HSE06 single point in our DFT code, 4 runs (170 atoms): 580 to 999 s each on 16 vCPUs (AMD EPYC, Intel Xeon)."]}